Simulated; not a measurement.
{"formula": "RhIr5B4", "space_group": "C2/m", "property": "surface energy and work function", "of": {"face": "(1 0 0)", "termination": "2 Ir, with B at 0.65 Å beneath it as cut"}, "method": {"name": "r²SCAN on a slab", "program": "dft", "known_error": "In our r²SCAN tests, work functions were 0.2 eV too low on average and up to 0.7 (37 faces of 16 crystals), and five elements' mean surface energies within 21% of measurement; compounds' are untested."}, "notes": ["The surface stress is rough: in our test on one face of a metal, it went from 0.8 to 1.9 N/m with the mesh and the thickness.", "The cut breaks 24.8 Ir–Ir (2.68 Å) bonds per nm², for the two new faces together.", "The slab is bare and stoichiometric. A learned potential (PET-OMat) chose its cut and starting positions, from which r²SCAN relaxed it. A reconstruction may have been missed, and no other thickness was tried.", "The values leave out spin–orbit coupling."], "values": {"surface_energy_J_per_m2": 2.08, "work_function_eV": 5.47, "tensile_surface_stress_averaged_over_directions_N_per_m": 1.7, "outer_atoms_move_out_from_slab_middle_A": {"Ir": -0.03}}, "structure": {"cell": {"a": 15.509, "b": 2.828, "c": 5.708, "beta": 111.32}, "sites": [["Rh", "2a", 0, 0, 0], ["Ir", "2c", 0, 0, 0.5], ["Ir", "4i", 0.3287, 0, 0.3323], ["Ir", "4i", 0.3292, 0, 0.8274], ["B", "4i", 0.1261, 0, 0.8758], ["B", "4i", 0.4324, 0, 0.683]], "relaxed_in": "r²SCAN", "starting_structure": "a calculated one from the Alexandria database", "slab": {"atoms": 20, "thickness_A": 14.4, "surface_cell": {"a": 2.83, "b": 5.71, "gamma": 90.0}}}, "ground_state": {"method": "r²SCAN", "program": "dft", "energy_above_hull_meV_per_atom": 6, "magnetic_order": "none"}, "run_times": {"this_property": ["The learned potential PET-OMat, first guess at the structure, which DFT may not use (10 atoms): 16 s on 4 vCPUs (AMD EPYC).", "The learned potential PET-OMat, screening and relaxations of candidate slabs, 3 runs (at most 112 atoms): from 50 s (1 face) to 7.9 min (14 faces) on 16 vCPUs, summing to 9.8 min.", "r²SCAN relaxation in a fixed cell, 5 runs (cell with vacuum): from 26 s (20 atoms, 91 k-points, 6 steps) to 2.7 min (60 atoms, 35 k-points, 7 steps) on 16 vCPUs, summing to 6.5 min.", "r²SCAN single point, 10 runs: from 17 s (10 atoms, 1,800 k-points) to 3.4 min (30 atoms, 140 k-points, cell with vacuum) on 16 vCPUs, summing to 12 min.", "Together these used 7.6 vCPU-hours.", "These runs were for 5 cuts of its faces together."]}}